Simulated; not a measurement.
{"series": "Core levels after adsorption of SiH(NMe2)3 on the close-packed faces of bare metals", "what_changes": "the metal", "about": "These values are gathered from the members' own records, and the series may have further members that aren't given here. A pair of members is compared in the methods that have both. The methods disagree on it if two put it in opposite orders, each by more than any stated margin, and it's otherwise too close to tell if one is within that margin. Signs are counted likewise. A percentage is null where the mean size is within the margin. Agreement between methods doesn't show that they're right.", "quantities": [{"quantity": "Si 2p3/2 binding energy from the Fermi level, in eV", "methods_and_checks": ["Plane-wave PAW DFT in VASP 6.6.1, as the difference of total energies with and without a core hole, corrected on a surface for the hole's periodic images. Each functional takes the same structure, which r²SCAN+rVV10 in our DFT code relaxed, mostly from a learned potential's proposal. Each element's binding energies are tied to one measured line, so the functionals' agreement on their size shows little, and it's their changes between members that test them. The runs have a frozen core, and on our test molecules r²SCAN's 2p shifts of Al, Si, P and S were on average 6 to 7% larger than all-electron PySCF's, by up to 0.6 eV, and some metals' were off by as large a share or more. A small shift whose initial- and final-state parts nearly cancel can be off by a larger one. A member with unlike atoms of an element gives the sort that its note names. Unless the quantity names an element, that atom can be of another element from one member to the next, as the one that binds comes first. Outside metals each face has its own zero, its vacuum level, so a change of binding energy between faces includes that of their potentials, and spectra wouldn't show it as it stands. Members can differ in their site and coverage, and their own records have the known errors."], "members": [{"member": "bare Co(0001)", "note": "2p3/2 of Si in SiH(NMe2)3, bonded to H and 3 N; its sort is unchecked against measurements", "r²SCAN": 101.22, "RPBE": 101.17, "PBEsol": 101.07}, {"member": "bare Cu(111)", "note": "2p3/2 of Si in SiH(NMe2)3, bonded to H and 3 N; its sort is unchecked against measurements", "r²SCAN": 101.18, "RPBE": 101.15, "PBEsol": 101.03}, {"member": "bare Ru(0001)", "note": "2p3/2 of Si in SiH(NMe2)3, bonded to H and 3 N; its sort is unchecked against measurements", "r²SCAN": 102.18, "RPBE": 102.08, "PBEsol": 102.03}, {"member": "bare Rh(111)", "note": "2p3/2 of Si in SiH(NMe2)3, bonded to H and 3 N, and to 2 Rh of the surface; its own record has a doubt; its sort is unchecked against measurements", "r²SCAN": 100.35, "RPBE": 100.36, "PBEsol": 100.35}, {"member": "bare W(110)", "note": "2p3/2 of Si in SiH(NMe2)3, bonded to H and 3 N; its sort is unchecked against measurements", "r²SCAN": 101.56, "RPBE": 101.52, "PBEsol": 101.51}, {"member": "bare Ir(111)", "note": "2p3/2 of Si in SiH(NMe2)3, bonded to H and 3 N; its sort is unchecked against measurements", "r²SCAN": 101.15, "RPBE": 101.11, "PBEsol": 101.05}], "agreement": {"margin": 0.1, "all methods": {"on_each_member's_sign": {"agree": 6, "disagree": 0}, "on_each_pair's_order": {"agree": 12, "disagree": 0, "too_close_to_tell": 3}}, "RPBE against r²SCAN": {"on_each_member's_sign": {"agree": 6, "disagree": 0}, "on_each_pair's_order": {"agree": 12, "disagree": 0, "too_close_to_tell": 3}, "mean_difference": -0.0417, "mean_absolute_difference_as_percent_of_the_mean_size": 0.0, "mean_absolute_difference_in_changes_between_members_as_percent_of_their_mean_size": 5.9}, "PBEsol against r²SCAN": {"on_each_member's_sign": {"agree": 6, "disagree": 0}, "on_each_pair's_order": {"agree": 12, "disagree": 0, "too_close_to_tell": 3}, "mean_difference": -0.1, "mean_absolute_difference_as_percent_of_the_mean_size": 0.1, "mean_absolute_difference_in_changes_between_members_as_percent_of_their_mean_size": 10.6}}}, {"quantity": "shift from free SiH(NMe2)3's Si bonded to H and 3 N, in eV", "methods_and_checks": ["Plane-wave PAW DFT in VASP 6.6.1, as the difference of total energies with and without a core hole, corrected on a surface for the hole's periodic images. Each functional takes the same structure, which r²SCAN+rVV10 in our DFT code relaxed, mostly from a learned potential's proposal. Each element's binding energies are tied to one measured line, so the functionals' agreement on their size shows little, and it's their changes between members that test them. The runs have a frozen core, and on our test molecules r²SCAN's 2p shifts of Al, Si, P and S were on average 6 to 7% larger than all-electron PySCF's, by up to 0.6 eV, and some metals' were off by as large a share or more. A small shift whose initial- and final-state parts nearly cancel can be off by a larger one. A member with unlike atoms of an element gives the sort that its note names. Unless the quantity names an element, that atom can be of another element from one member to the next, as the one that binds comes first. Outside metals each face has its own zero, its vacuum level, so a change of binding energy between faces includes that of their potentials, and spectra wouldn't show it as it stands. Members can differ in their site and coverage, and their own records have the known errors."], "members": [{"member": "bare Co(0001)", "note": "2p3/2 of Si in SiH(NMe2)3, bonded to H and 3 N; counted from free SiH(NMe2)3's Si bonded to H and 3 N; its sort is unchecked against measurements", "r²SCAN": 0.07, "RPBE": -0.11, "PBEsol": 0.09}, {"member": "bare Cu(111)", "note": "2p3/2 of Si in SiH(NMe2)3, bonded to H and 3 N; counted from free SiH(NMe2)3's Si bonded to H and 3 N; its sort is unchecked against measurements", "r²SCAN": -0.13, "RPBE": -0.31, "PBEsol": -0.13}, {"member": "bare Ru(0001)", "note": "2p3/2 of Si in SiH(NMe2)3, bonded to H and 3 N; counted from free SiH(NMe2)3's Si bonded to H and 3 N; its sort is unchecked against measurements", "r²SCAN": 1.06, "RPBE": 0.89, "PBEsol": 1.12}, {"member": "bare Rh(111)", "note": "2p3/2 of Si in SiH(NMe2)3, bonded to H and 3 N, and to 2 Rh of the surface; counted from free SiH(NMe2)3's Si bonded to H and 3 N; its own record has a doubt; its sort is unchecked against measurements", "r²SCAN": -0.68, "RPBE": -0.73, "PBEsol": -0.45}, {"member": "bare W(110)", "note": "2p3/2 of Si in SiH(NMe2)3, bonded to H and 3 N; counted from free SiH(NMe2)3's Si bonded to H and 3 N; its sort is unchecked against measurements", "r²SCAN": 0.32, "RPBE": 0.14, "PBEsol": 0.34}, {"member": "bare Ir(111)", "note": "2p3/2 of Si in SiH(NMe2)3, bonded to H and 3 N; counted from free SiH(NMe2)3's Si bonded to H and 3 N; its sort is unchecked against measurements", "r²SCAN": 0.55, "RPBE": 0.4, "PBEsol": 0.61}], "agreement": {"margin": 0.1, "all methods": {"on_each_member's_sign": {"agree": 5, "disagree": 0, "too_close_to_tell": 1}, "on_each_pair's_order": {"agree": 15, "disagree": 0}}, "RPBE against r²SCAN": {"on_each_member's_sign": {"agree": 5, "disagree": 0, "too_close_to_tell": 1}, "on_each_pair's_order": {"agree": 15, "disagree": 0}, "mean_difference": -0.152, "mean_absolute_difference_as_percent_of_the_mean_size": 32.4, "mean_absolute_difference_in_changes_between_members_as_percent_of_their_mean_size": 6.8}, "PBEsol against r²SCAN": {"on_each_member's_sign": {"agree": 5, "disagree": 0, "too_close_to_tell": 1}, "on_each_pair's_order": {"agree": 15, "disagree": 0}, "mean_difference": 0.065, "mean_absolute_difference_as_percent_of_the_mean_size": 13.9, "mean_absolute_difference_in_changes_between_members_as_percent_of_their_mean_size": 11.9}}}, {"quantity": "N 1s binding energy from the Fermi level, in eV", "methods_and_checks": ["Plane-wave PAW DFT in VASP 6.6.1, as the difference of total energies with and without a core hole, corrected on a surface for the hole's periodic images. Each functional takes the same structure, which r²SCAN+rVV10 in our DFT code relaxed, mostly from a learned potential's proposal. Each element's binding energies are tied to one measured line, so the functionals' agreement on their size shows little, and it's their changes between members that test them. The runs have a frozen core, and on our test molecules r²SCAN's 2p shifts of Al, Si, P and S were on average 6 to 7% larger than all-electron PySCF's, by up to 0.6 eV, and some metals' were off by as large a share or more. A small shift whose initial- and final-state parts nearly cancel can be off by a larger one. A member with unlike atoms of an element gives the sort that its note names. Unless the quantity names an element, that atom can be of another element from one member to the next, as the one that binds comes first. Outside metals each face has its own zero, its vacuum level, so a change of binding energy between faces includes that of their potentials, and spectra wouldn't show it as it stands. Members can differ in their site and coverage, and their own records have the known errors."], "members": [{"member": "bare Co(0001)", "note": "1s of N in SiH(NMe2)3, bonded to 2 C and Si; its own record has a doubt; its sort is unchecked against measurements. With a hole in every cell the work function is under 2 eV, so the species probably draws too many electrons.", "r²SCAN": 398.9, "RPBE": 398.92, "PBEsol": 398.96}, {"member": "bare Cu(111)", "note": "1s of N in SiH(NMe2)3, bonded to 2 C and Si; its own record has a doubt; its sort is unchecked against measurements. With a hole in every cell the work function is under 2 eV, so the species probably draws too many electrons.", "r²SCAN": 398.89, "RPBE": 398.92, "PBEsol": 398.95}, {"member": "bare Ru(0001)", "note": "1s of N in SiH(NMe2)3, bonded to 2 C and Si, and to Ru of the surface; its sort is unchecked against measurements", "r²SCAN": 399.68, "RPBE": 399.66, "PBEsol": 399.77}, {"member": "bare Rh(111)", "note": "1s of N in SiH(NMe2)3, bonded to 2 C and Si, and to Rh of the surface; its own record has a doubt; its sort is unchecked against measurements", "r²SCAN": 398.18, "RPBE": 398.24, "PBEsol": 398.38}, {"member": "bare W(110)", "note": "1s of N in SiH(NMe2)3, bonded to 2 C and Si, and to W of the surface; its sort is unchecked against measurements", "r²SCAN": 399.27, "RPBE": 399.29, "PBEsol": 399.42}, {"member": "bare Ir(111)", "note": "1s of N in SiH(NMe2)3, bonded to 2 C and Si; its sort is unchecked against measurements", "r²SCAN": 398.76, "RPBE": 398.79, "PBEsol": 398.86}], "agreement": {"margin": 0.1, "all methods": {"on_each_member's_sign": {"agree": 6, "disagree": 0}, "on_each_pair's_order": {"agree": 12, "disagree": 0, "too_close_to_tell": 3}}, "RPBE against r²SCAN": {"on_each_member's_sign": {"agree": 6, "disagree": 0}, "on_each_pair's_order": {"agree": 14, "disagree": 0, "too_close_to_tell": 1}, "mean_difference": 0.0233, "mean_absolute_difference_as_percent_of_the_mean_size": 0.0, "mean_absolute_difference_in_changes_between_members_as_percent_of_their_mean_size": 4.9}, "PBEsol against r²SCAN": {"on_each_member's_sign": {"agree": 6, "disagree": 0}, "on_each_pair's_order": {"agree": 12, "disagree": 0, "too_close_to_tell": 3}, "mean_difference": 0.11, "mean_absolute_difference_as_percent_of_the_mean_size": 0.0, "mean_absolute_difference_in_changes_between_members_as_percent_of_their_mean_size": 10.8}}}, {"quantity": "shift from free SiH(NMe2)3's N bonded to 2 C and Si, in eV", "methods_and_checks": ["Plane-wave PAW DFT in VASP 6.6.1, as the difference of total energies with and without a core hole, corrected on a surface for the hole's periodic images. Each functional takes the same structure, which r²SCAN+rVV10 in our DFT code relaxed, mostly from a learned potential's proposal. Each element's binding energies are tied to one measured line, so the functionals' agreement on their size shows little, and it's their changes between members that test them. The runs have a frozen core, and on our test molecules r²SCAN's 2p shifts of Al, Si, P and S were on average 6 to 7% larger than all-electron PySCF's, by up to 0.6 eV, and some metals' were off by as large a share or more. A small shift whose initial- and final-state parts nearly cancel can be off by a larger one. A member with unlike atoms of an element gives the sort that its note names. Unless the quantity names an element, that atom can be of another element from one member to the next, as the one that binds comes first. Outside metals each face has its own zero, its vacuum level, so a change of binding energy between faces includes that of their potentials, and spectra wouldn't show it as it stands. Members can differ in their site and coverage, and their own records have the known errors."], "members": [{"member": "bare Co(0001)", "note": "1s of N in SiH(NMe2)3, bonded to 2 C and Si; counted from free SiH(NMe2)3's N bonded to 2 C and Si; its own record has a doubt; its sort is unchecked against measurements. With a hole in every cell the work function is under 2 eV, so the species probably draws too many electrons.", "r²SCAN": 0.17, "RPBE": 0.0, "PBEsol": 0.15}, {"member": "bare Cu(111)", "note": "1s of N in SiH(NMe2)3, bonded to 2 C and Si; counted from free SiH(NMe2)3's N bonded to 2 C and Si; its own record has a doubt; its sort is unchecked against measurements. With a hole in every cell the work function is under 2 eV, so the species probably draws too many electrons.", "r²SCAN": -0.01, "RPBE": -0.17, "PBEsol": -0.04}, {"member": "bare Ru(0001)", "note": "1s of N in SiH(NMe2)3, bonded to 2 C and Si, and to Ru of the surface; counted from free SiH(NMe2)3's N bonded to 2 C and Si; its sort is unchecked against measurements", "r²SCAN": 0.99, "RPBE": 0.83, "PBEsol": 1.03}, {"member": "bare Rh(111)", "note": "1s of N in SiH(NMe2)3, bonded to 2 C and Si, and to Rh of the surface; counted from free SiH(NMe2)3's N bonded to 2 C and Si; its own record has a doubt; its sort is unchecked against measurements", "r²SCAN": -0.42, "RPBE": -0.48, "PBEsol": -0.24}, {"member": "bare W(110)", "note": "1s of N in SiH(NMe2)3, bonded to 2 C and Si, and to W of the surface; counted from free SiH(NMe2)3's N bonded to 2 C and Si; its sort is unchecked against measurements", "r²SCAN": 0.44, "RPBE": 0.28, "PBEsol": 0.43}, {"member": "bare Ir(111)", "note": "1s of N in SiH(NMe2)3, bonded to 2 C and Si; counted from free SiH(NMe2)3's N bonded to 2 C and Si; its sort is unchecked against measurements", "r²SCAN": 0.57, "RPBE": 0.45, "PBEsol": 0.59}], "agreement": {"margin": 0.1, "all methods": {"on_each_member's_sign": {"agree": 4, "disagree": 0, "too_close_to_tell": 2}, "on_each_pair's_order": {"agree": 15, "disagree": 0}}, "RPBE against r²SCAN": {"on_each_member's_sign": {"agree": 4, "disagree": 0, "too_close_to_tell": 2}, "on_each_pair's_order": {"agree": 15, "disagree": 0}, "mean_difference": -0.138, "mean_absolute_difference_as_percent_of_the_mean_size": 31.9, "mean_absolute_difference_in_changes_between_members_as_percent_of_their_mean_size": 7.4}, "PBEsol against r²SCAN": {"on_each_member's_sign": {"agree": 5, "disagree": 0, "too_close_to_tell": 1}, "on_each_pair's_order": {"agree": 15, "disagree": 0}, "mean_difference": 0.03, "mean_absolute_difference_as_percent_of_the_mean_size": 11.5, "mean_absolute_difference_in_changes_between_members_as_percent_of_their_mean_size": 13.9}}}, {"quantity": "C 1s binding energy from the Fermi level, in eV", "methods_and_checks": ["Plane-wave PAW DFT in VASP 6.6.1, as the difference of total energies with and without a core hole, corrected on a surface for the hole's periodic images. Each functional takes the same structure, which r²SCAN+rVV10 in our DFT code relaxed, mostly from a learned potential's proposal. Each element's binding energies are tied to one measured line, so the functionals' agreement on their size shows little, and it's their changes between members that test them. The runs have a frozen core, and on our test molecules r²SCAN's 2p shifts of Al, Si, P and S were on average 6 to 7% larger than all-electron PySCF's, by up to 0.6 eV, and some metals' were off by as large a share or more. A small shift whose initial- and final-state parts nearly cancel can be off by a larger one. A member with unlike atoms of an element gives the sort that its note names. Unless the quantity names an element, that atom can be of another element from one member to the next, as the one that binds comes first. Outside metals each face has its own zero, its vacuum level, so a change of binding energy between faces includes that of their potentials, and spectra wouldn't show it as it stands. Members can differ in their site and coverage, and their own records have the known errors."], "members": [{"member": "bare Co(0001)", "note": "1s of C in SiH(NMe2)3, bonded to 3 H and N; its own record has a doubt; its sort is unchecked against measurements. With a hole in every cell the work function is under 2 eV, so the species probably draws too many electrons.", "r²SCAN": 285.98, "RPBE": 285.99, "PBEsol": 285.86}, {"member": "bare Cu(111)", "note": "1s of C in SiH(NMe2)3, bonded to 3 H and N; its sort is unchecked against measurements", "r²SCAN": 285.6, "RPBE": 285.61, "PBEsol": 285.49}, {"member": "bare Ru(0001)", "note": "1s of C in SiH(NMe2)3, bonded to 3 H and N; its sort is unchecked against measurements", "r²SCAN": 285.87, "RPBE": 285.79, "PBEsol": 285.72}, {"member": "bare Rh(111)", "note": "1s of C in SiH(NMe2)3, bonded to 3 H and N; its own record has a doubt; its sort is unchecked against measurements", "r²SCAN": 284.92, "RPBE": 284.9, "PBEsol": 284.84}, {"member": "bare W(110)", "note": "1s of C in SiH(NMe2)3, bonded to 3 H and N; its sort is unchecked against measurements", "r²SCAN": 285.65, "RPBE": 285.61, "PBEsol": 285.57}, {"member": "bare Ir(111)", "note": "1s of C in SiH(NMe2)3, bonded to 3 H and N; its sort is unchecked against measurements", "r²SCAN": 285.23, "RPBE": 285.25, "PBEsol": 285.16}], "agreement": {"margin": 0.1, "all methods": {"on_each_member's_sign": {"agree": 6, "disagree": 0}, "on_each_pair's_order": {"agree": 14, "disagree": 0, "too_close_to_tell": 1}}, "RPBE against r²SCAN": {"on_each_member's_sign": {"agree": 6, "disagree": 0}, "on_each_pair's_order": {"agree": 14, "disagree": 0, "too_close_to_tell": 1}, "mean_difference": -0.0167, "mean_absolute_difference_as_percent_of_the_mean_size": 0.0, "mean_absolute_difference_in_changes_between_members_as_percent_of_their_mean_size": 9.4}, "PBEsol against r²SCAN": {"on_each_member's_sign": {"agree": 6, "disagree": 0}, "on_each_pair's_order": {"agree": 14, "disagree": 0, "too_close_to_tell": 1}, "mean_difference": -0.102, "mean_absolute_difference_as_percent_of_the_mean_size": 0.0, "mean_absolute_difference_in_changes_between_members_as_percent_of_their_mean_size": 7.6}}}, {"quantity": "shift from free SiH(NMe2)3's C bonded to 3 H and N, in eV", "methods_and_checks": ["Plane-wave PAW DFT in VASP 6.6.1, as the difference of total energies with and without a core hole, corrected on a surface for the hole's periodic images. Each functional takes the same structure, which r²SCAN+rVV10 in our DFT code relaxed, mostly from a learned potential's proposal. Each element's binding energies are tied to one measured line, so the functionals' agreement on their size shows little, and it's their changes between members that test them. The runs have a frozen core, and on our test molecules r²SCAN's 2p shifts of Al, Si, P and S were on average 6 to 7% larger than all-electron PySCF's, by up to 0.6 eV, and some metals' were off by as large a share or more. A small shift whose initial- and final-state parts nearly cancel can be off by a larger one. A member with unlike atoms of an element gives the sort that its note names. Unless the quantity names an element, that atom can be of another element from one member to the next, as the one that binds comes first. Outside metals each face has its own zero, its vacuum level, so a change of binding energy between faces includes that of their potentials, and spectra wouldn't show it as it stands. Members can differ in their site and coverage, and their own records have the known errors."], "members": [{"member": "bare Co(0001)", "note": "1s of C in SiH(NMe2)3, bonded to 3 H and N; counted from free SiH(NMe2)3's C bonded to 3 H and N (the one at 291.19 eV in r²SCAN, 1.45 Å from its heavy neighbour); its own record has a doubt; its sort is unchecked against measurements. With a hole in every cell the work function is under 2 eV, so the species probably draws too many electrons. Of its like atoms that share a line, only the one with the hole gives the shift. They differ in the gas, so a step to another member can include a change of atom.", "r²SCAN": -0.2, "RPBE": -0.34, "PBEsol": -0.21}, {"member": "bare Cu(111)", "note": "1s of C in SiH(NMe2)3, bonded to 3 H and N; counted from free SiH(NMe2)3's C bonded to 3 H and N; its sort is unchecked against measurements", "r²SCAN": -0.68, "RPBE": -0.84, "PBEsol": -0.7}, {"member": "bare Ru(0001)", "note": "1s of C in SiH(NMe2)3, bonded to 3 H and N; counted from free SiH(NMe2)3's C bonded to 3 H and N; its sort is unchecked against measurements", "r²SCAN": -0.21, "RPBE": -0.39, "PBEsol": -0.21}, {"member": "bare Rh(111)", "note": "1s of C in SiH(NMe2)3, bonded to 3 H and N; counted from free SiH(NMe2)3's C bonded to 3 H and N; its own record has a doubt; its sort is unchecked against measurements", "r²SCAN": -1.07, "RPBE": -1.18, "PBEsol": -0.99}, {"member": "bare W(110)", "note": "1s of C in SiH(NMe2)3, bonded to 3 H and N; counted from free SiH(NMe2)3's C bonded to 3 H and N; its sort is unchecked against measurements", "r²SCAN": -0.57, "RPBE": -0.76, "PBEsol": -0.63}, {"member": "bare Ir(111)", "note": "1s of C in SiH(NMe2)3, bonded to 3 H and N; counted from free SiH(NMe2)3's C bonded to 3 H and N; its sort is unchecked against measurements", "r²SCAN": -0.33, "RPBE": -0.45, "PBEsol": -0.31}], "agreement": {"margin": 0.1, "all methods": {"on_each_member's_sign": {"agree": 6, "disagree": 0}, "on_each_pair's_order": {"agree": 11, "disagree": 0, "too_close_to_tell": 4}}, "RPBE against r²SCAN": {"on_each_member's_sign": {"agree": 6, "disagree": 0}, "on_each_pair's_order": {"agree": 12, "disagree": 0, "too_close_to_tell": 3}, "mean_difference": -0.15, "mean_absolute_difference_as_percent_of_the_mean_size": 29.4, "mean_absolute_difference_in_changes_between_members_as_percent_of_their_mean_size": 10.0}, "PBEsol against r²SCAN": {"on_each_member's_sign": {"agree": 6, "disagree": 0}, "on_each_pair's_order": {"agree": 11, "disagree": 0, "too_close_to_tell": 4}, "mean_difference": 0.00167, "mean_absolute_difference_as_percent_of_the_mean_size": 6.2, "mean_absolute_difference_in_changes_between_members_as_percent_of_their_mean_size": 13.8}}}, {"quantity": "shift from the substrate's own line, of a surface atom that the species has changed, in eV", "methods_and_checks": ["Plane-wave PAW DFT in VASP 6.6.1, as the difference of total energies with and without a core hole, corrected on a surface for the hole's periodic images. Each functional takes the same structure, which r²SCAN+rVV10 in our DFT code relaxed, mostly from a learned potential's proposal. Each element's binding energies are tied to one measured line, so the functionals' agreement on their size shows little, and it's their changes between members that test them. The runs have a frozen core, and on our test molecules r²SCAN's 2p shifts of Al, Si, P and S were on average 6 to 7% larger than all-electron PySCF's, by up to 0.6 eV, and some metals' were off by as large a share or more. A small shift whose initial- and final-state parts nearly cancel can be off by a larger one. A member with unlike atoms of an element gives the sort that its note names. Unless the quantity names an element, that atom can be of another element from one member to the next, as the one that binds comes first. Outside metals each face has its own zero, its vacuum level, so a change of binding energy between faces includes that of their potentials, and spectra wouldn't show it as it stands. Members can differ in their site and coverage, and their own records have the known errors."], "members": [{"member": "bare Co(0001)", "note": "2p3/2 of surface Co bonded to H and 9 Co; its own record has a doubt; its sort is unchecked against measurements", "r²SCAN": -0.11, "RPBE": -0.13, "PBEsol": -0.14}, {"member": "bare Cu(111)", "note": "2p3/2 of surface Cu bonded to H and 9 Cu; its sort is unchecked against measurements", "r²SCAN": -0.02, "RPBE": -0.03, "PBEsol": -0.02}, {"member": "bare Ru(0001)", "note": "3d5/2 of surface Ru bonded to 9 Ru, and to N of the species; its sort is unchecked against measurements", "r²SCAN": -0.18, "RPBE": -0.17, "PBEsol": -0.15}, {"member": "bare Rh(111)", "note": "3d5/2 of surface Rh bonded to 9 Rh, and to N of the species; its own record has a doubt; its sort is unchecked against measurements", "r²SCAN": 0.0, "RPBE": -0.04, "PBEsol": -0.05}, {"member": "bare W(110)", "note": "4f7/2 of surface W bonded to 10 W, and to N of the species; its sort is unchecked against measurements", "r²SCAN": -0.03, "RPBE": -0.03, "PBEsol": -0.03}, {"member": "bare Ir(111)", "note": "4f7/2 of surface Ir bonded to H and 9 Ir; its sort is unchecked against measurements", "r²SCAN": -0.23, "RPBE": -0.24, "PBEsol": -0.23}], "agreement": {"margin": 0.1, "all methods": {"on_each_member's_sign": {"agree": 3, "disagree": 0, "too_close_to_tell": 3}, "on_each_pair's_order": {"agree": 5, "disagree": 0, "too_close_to_tell": 10}}, "RPBE against r²SCAN": {"on_each_member's_sign": {"agree": 3, "disagree": 0, "too_close_to_tell": 3}, "on_each_pair's_order": {"agree": 7, "disagree": 0, "too_close_to_tell": 8}, "mean_difference": -0.0117, "mean_absolute_difference_as_percent_of_the_mean_size": null, "mean_absolute_difference_in_changes_between_members_as_percent_of_their_mean_size": 18.1}, "PBEsol against r²SCAN": {"on_each_member's_sign": {"agree": 3, "disagree": 0, "too_close_to_tell": 3}, "on_each_pair's_order": {"agree": 5, "disagree": 0, "too_close_to_tell": 10}, "mean_difference": -0.00833, "mean_absolute_difference_as_percent_of_the_mean_size": null, "mean_absolute_difference_in_changes_between_members_as_percent_of_their_mean_size": 28.7}}}]}